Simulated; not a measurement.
{"formula": "C10H12Br4N2Pb", "space_group": "C2/m", "property": "surface energy and band edges", "of": {"face": "(0 1 0)", "termination": "2 H, with 2 C at 0.95 Å, C2H2 at 2.13 Å, 2 C at 3.33 Å and N2H2Br2 at 4.51 Å beneath it as cut"}, "method": {"name": "r²SCAN+rVV10 on a slab, with HSE06 for the band edges that are marked so", "program": "dft", "known_error": "In our tests on ten faces, ionisation energies were on average 0.4 eV off in HSE06 and 0.8 in r²SCAN, and up to 1.1 and 1.7 too low (MgO), and seven faces' affinities 0.3 and 0.4 eV off on average, and up to 0.9 and 1.2; the surface energy is untested."}, "notes": ["The band edges are the crystal's own, and leave out the face's states in the gap.", "Layers, chains or molecules can stay where the learned potential left them, with forces under the limit, so the outer atoms' moves are unsure.", "The cut isn't flat, but goes round some atoms.", "The cut breaks only long contacts, 7.3 H–Br (3.00 Å) per nm², for the two new faces together.", "The slab is bare and stoichiometric. A learned potential (PET-OMat) chose its cut and starting positions, from which r²SCAN+rVV10 relaxed it, with its middle held. A reconstruction may have been missed."], "caution": "The crystal's structure or ground state is in some doubt; see the notes after the results.", "values": {"surface_energy_J_per_m2": 0.23, "ionisation_energy_eV": 4.04, "electron_affinity_eV": 3.29, "ionisation_energy_hse06_eV": 4.23, "electron_affinity_hse06_eV": 2.98, "gap_at_face_eV": 0.56, "empty_surface_states_below_conduction_bottom_eV": 0.19, "tensile_surface_stress_averaged_over_directions_N_per_m": 0.3, "outer_atoms_move_out_from_slab_middle_A": {"H": -0.09}}, "structure": {"cell": {"a": 9.33, "b": 27.819, "c": 6.011, "beta": 102.79}, "sites": [["N", "8j", 0.0896, 0.1531, 0.3546], ["H", "8j", 0.0021, 0.0443, 0.26], ["H", "8j", 0.0737, 0.316, 0.3543], ["H", "8j", 0.1644, 0.0457, 0.4781], ["H", "8j", 0.1564, 0.2395, 0.2111], ["H", "8j", 0.1566, 0.153, 0.2351], ["H", "8j", 0.164, 0.0729, 0.2112], ["Pb", "4g", 0, 0.4212, 0], ["C", "8j", 0.0428, 0.282, 0.4172], ["C", "8j", 0.0479, 0.1112, 0.4222], ["C", "8j", 0.0459, 0.1965, 0.4206], ["C", "8j", 0.0886, 0.2398, 0.3362], ["C", "8j", 0.098, 0.0662, 0.3362], ["Br", "4h", 0, 0.4145, 0.5], ["Br", "4i", 0.2668, 0, 0.9093], ["Br", "8j", 0.2346, 0.3444, 0.0455]], "relaxed_in": "r²SCAN+rVV10", "starting_structure": "a measured one from the Crystallography Open Database", "slab": {"atoms": 116, "thickness_A": 27.8, "surface_cell": {"a": 6.01, "b": 9.33, "gamma": 102.8}}}, "ground_state": {"method": "r²SCAN+rVV10", "program": "dft", "energy_above_hull_meV_per_atom": 160, "magnetic_order": "none"}, "notes_on_the_results": {"notes": ["The values leave out spin–orbit coupling, which takes the crystal's gap from 0.74 to 0.68 eV, and can move both band edges.", "Another cut of this face gives 0.24 J/m².", "The remaining notes are on the crystal's structure and ground state.", "Spin–orbit coupling narrows the gap in r²SCAN+rVV10 little, if at all. In our tests on such compounds of Pb, Bi or Po, that gap was typically 20 to 30% narrower than HSE06's, which may itself be too wide."]}, "run_times": {"this_property": ["The learned potential PET-OMat, first guess at the structure, which DFT may not use (58 atoms): 17 s on 4 vCPUs (Intel Xeon).", "The learned potential PET-OMat, screening and relaxations of candidate slabs, 4 runs: from 3.8 min (at most 128 atoms, 1 face) to 17 min (at most 200 atoms, 6 faces) on 16 vCPUs, summing to 38 min.", "r²SCAN+rVV10 relaxation in a fixed cell, 8 runs (cell with vacuum): from 45 s (58 atoms, 12 k-points, 7 steps) to 13 min (290 atoms, 4 k-points, 19 steps) on 16 vCPUs, summing to 29 min.", "r²SCAN+rVV10 single point, 15 runs: from 10 s (58 atoms, 48 k-points) to 4.5 min (290 atoms, 6 k-points, cell with vacuum) on 16 vCPUs, summing to 14 min.", "r²SCAN+rVV10 single point with band energies, 6 runs: from 6 s (58 atoms, 20 k-points, bands at 1 k-point) to 4.5 min (290 atoms, 6 k-points, bands at 14 k-points, cell with vacuum) on 16 vCPUs, summing to 8.6 min.", "HSE06 single point with band energies (58 atoms, 15 k-points, bands at 4 k-points): 48 s on 32 vCPUs (Intel Xeon).", "HSE06 single point, 4 runs (cell with vacuum): from 66 s (58 atoms, 6 k-points) to 14 min (174 atoms, 4 k-points) on 16 vCPUs (Intel Xeon), summing to 21 min.", "Together these used 30 vCPU-hours.", "These runs were for 4 cuts of its faces together."]}}